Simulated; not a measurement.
{"property": "adsorption energy", "adsorbate": "MeOH", "adsorbate_name": "methanol", "adsorbate_formula": "CH4O", "surface": "a free monolayer of MoSe₂", "series": ["Adsorption of water and the alcohols, ROH, on a free monolayer of MoSe₂, changing the group R", "Adsorption of MeOH on layered materials, changing the material"], "definition": "The energy of the slab with one adsorbate, less those of the relaxed clean slab and the free adsorbate, so that a negative one means binding. It has no zero-point, thermal or spin–orbit term.", "method": "Plane-wave PAW DFT, with a dipole correction and Gaussian smearing of 0.01 eV, extrapolated to none. r²SCAN+rVV10 relaxed the slabs at a cutoff of 570 eV with a shifted 2×2 mesh. rev-vdW-DF2, RPBE-D3, HSE06-D3 and ωB97M-V are self-consistent single points on those structures, at 510 eV (570 for ωB97M-V). D3 is the dftd3 library's, with zero damping for RPBE and Becke–Johnson damping for HSE06. The free adsorbate is in a box, at Γ. The DFT code's cutoffs are the middle of a smooth edge, and its single points have its search for lower electronic states. The slab's runs have no spin, and that with the adsorbate was tested for a magnetic state.", "slab": "The sheet has the bulk crystal's lattice, and one atom is held so that it can't drift. Its cell has 32 Se and 16 Mo, and one adsorbate on one side, which is 0.66 per nm².", "search": "The learned potential PET-MAD with D3 proposed poses from 80 starts and 48 further moves. DFT took a few steps in 10 trials, and went on to relax 4. The search was for the whole molecule, and didn't look for its reactions, whose products may lie much lower. Starts were put in contact, so a barrier may lie between the gas and a structure here.", "known_errors": "Against 9 measured energies of hydrocarbons, N₂ and CO on graphite or graphene, r²SCAN+rVV10 passed our check. It missed them by 0.01 eV on average (3% of their mean), and changes between like cases by 0.02 eV (7%). The other methods' errors in the energies were 6% in rev-vdW-DF2 and 6% in RPBE-D3. No other layered crystal was checked, so this case counts as unchecked. In 76 adsorptions of molecules on silicon and, less often, its oxide and nitride, mostly weak ones, the mean differences from our values corrected to CCSD(T) were 8% (0.05 eV) for r²SCAN+rVV10, 10% for rev-vdW-DF2, 12% for ωB97M-V, 15% for RPBE-D3 and 17% for HSE06-D3. In 70 random cases, two searches that were at least as thorough as this one differed by over 0.05 eV in five (by up to 1.2 eV, or about 50%), and in a sixth only one of them found a minimum with the molecule whole. So a lower structure is missed in a few per cent or more. In 25 cases, 1.3 to 2 times the area moved the energy by 0.02 eV on average (1%), and 0.19 at most. In 27 cases on nine crystalline faces, a slab half as thick again moved it by 0.01 eV on average (1%) and 0.08 at most, but on rutile TiO₂(110) the thickness moved it by up to 0.3 eV (12%).", "adsorption_energy_eV": {"r²SCAN+rVV10": -0.24, "rev-vdW-DF2": -0.21, "RPBE-D3": -0.23, "HSE06-D3": -0.28, "ωB97M-V": -0.26}, "agreement": "The 5 functionals agree on the sign. They span 0.07 eV, or 29% of r²SCAN+rVV10's value.", "in_r²SCAN+rVV10": {"geometry": {"about": "A bond here is a distance within 0.4 Å of the sum of two covalent radii, or 0.3 Å with H.", "binding": "No atom of it is within bonding distance of the surface, and it has no ordinary hydrogen bond.", "pair_that_comes_nearest_to_a_bond_ang": {"adsorbate O to surface Se": 3.3}, "height_of_its_lowest_O_over_the_outermost_Se_ang": 2.76, "its_most_changed_bonds_free_and_adsorbed_ang": {"C–O": [[1.42, 1.422]], "O–H": [[0.96, 0.962]], "C–H": [[1.095, 1.096], [1.088, 1.089], [1.095, 1.095]]}, "largest_move_in_the_slab_but_for_H_ang": {"Se": 0.01}, "shortest_distance_to_its_periodic_images_ang": 10.52}, "parts_of_the_energy_eV": {"straining_the_slab": 0.0, "straining_the_adsorbate": 0.0, "joining_the_two_in_those_shapes": -0.24}, "rVV10's_term_within_the_whole_eV": -0.14, "bader_charges_e": {"net_on_the_adsorbate's_atoms": -0.01}, "dipole_of_the_free_adsorbate_debye": 1.6, "shift_of_the_vacuum_level_on_adsorption_eV": -0.18, "vibrations": {"about": "Harmonic and unscaled. The slab is fixed. Modes against the surface are rough, and those under 100 cm⁻¹ aren't listed.", "free_per_cm": [3829, 3113, 3035, 2982, 1507, 1494, 1472, 1373, 1172, 1082, 1041, 301], "adsorbed_per_cm": [3805, 3107, 3038, 2979, 1501, 1485, 1465, 1366, 1167, 1077, 1031, 310, 107], "change_of_zero_point_energy_on_adsorption_eV": 0.02}, "structure": {"about": "In Å, from the slab's nearest atom, with z along the outward normal.", "cell_ang": [[13.222, 0.0, 0.0], [-6.611, 11.45, 0.0], [0.0, 0.0, 20.0]], "adsorbate": ["C 0.53 -1.70 3.29", "O 1.68 -1.05 2.76", "H 0.38 -1.48 4.35", "H -0.38 -1.44 2.73", "H 0.70 -2.78 3.18", "H 1.53 -0.10 2.80"], "nearest_atoms_of_the_slab": ["Se 0.00 0.00 0.00", "Se 1.66 -2.87 0.00", "Se 3.31 0.00 0.00", "Se -1.65 -2.87 0.00", "Se 1.66 2.86 0.00", "Se -3.30 0.00 0.00", "Se 0.01 -5.73 0.00", "Mo 0.01 -1.91 -1.65", "Mo 1.66 0.95 -1.65", "Se 4.96 -2.87 0.01"]}}, "orbital_levels_from_the_vacuum_eV": {"about": "A thin slab's edges differ from a thick crystal's, and may be those of either face. An empty level within 1.2 eV of the vacuum is left out.", "r²SCAN+rVV10": {"clean_slab_over_the_whole_zone": {"highest_filled": -5.58, "lowest_empty": -4.02}, "free_adsorbate": {"highest_filled": -6.6}, "with_the_adsorbate_on_the_mesh": {"highest_filled": -5.44, "lowest_empty": -3.79, "shares_of_those_on_the_adsorbate": [0.0, 0.0]}}, "HSE06": {"clean_slab_over_the_whole_zone": {"highest_filled": -5.73, "lowest_empty": -3.82}, "free_adsorbate": {"highest_filled": -7.58}, "with_the_adsorbate_on_the_mesh": {"highest_filled": -5.6, "lowest_empty": -3.59, "shares_of_those_on_the_adsorbate": [0.0, 0.0]}}}, "runs_below": "They are those on the slab with its adsorbate, and any that ran out of memory. The references' had like inputs, and are left out with their warnings. The first steps were stopped after six on purpose, which the DFT code can call a failure.", "run_times": ["search for poses with the learned potential PET-MAD-S 1.6.0 and D3 (54 atoms): 658 s on 16 vCPUs (AMD EPYC).", "r²SCAN+rVV10 first steps from several poses in the DFT code, 3 runs (54 atoms): 594 to 1,049 s each on 8 vCPUs (AMD EPYC, Intel Xeon).", "r²SCAN+rVV10 relaxation, 4 runs (54 atoms): 52 to 353 s each on 8 vCPUs (AMD EPYC).", "r²SCAN+rVV10 forces at displaced structures, for vibrations, in the DFT code (54 atoms): 2,053 s on 8 vCPUs (AMD EPYC).", "r²SCAN+rVV10 single point, 2 runs (54 atoms): 1,575 to 1,743 s each on 8 vCPUs (Intel Xeon).", "rev-vdW-DF2 and RPBE single points (54 atoms): 144 s on 8 vCPUs (Intel Xeon).", "run in the DFT code that needed more memory, 2 runs: 1,106 to 2,172 s each on 8 vCPUs (Intel Xeon).", "HSE06 single point (54 atoms): 1,071 s on 16 vCPUs (Intel Xeon).", "ωB97M-V single point (54 atoms): 2,804 s on 16 vCPUs (AMD EPYC)."]}